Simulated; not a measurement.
{"formula": "Y2VPt3Si4", "space_group": "P-4m2", "property": "electric field gradients and quadrupole couplings", "method": {"name": "r²SCAN", "program": "dft", "known_error": "These runs use the DFT code's usual PAW data, as the ground state did."}, "notes": ["The gradients are for atoms at rest. Vzz is the tensor's principal value of largest size. A coupling is the size of eQVzz/h, for the isotope's tabulated quadrupole moment Q (Stone, IAEA, INDC(NDS)-0833, 2021). A site's number counts its element's sites in the structure's order.", "Spin–orbit coupling is left out, which can move the gradients at and beside Pt. In our tests it moved some heavy elements' by next to nothing, and Bi's in Bi₂Se₃ by over half.", "The gradients are those of the magnetic state, whose order, uneven filling of the orbitals or slight distortion can give a site a gradient or an asymmetry that the structure's symmetry forbids. Where it makes a site's atoms differ, the largest is given. An NQR line leaves out the hyperfine field of that order, which would split it.", "The remaining notes are on the crystal's structure and ground state.", "r²SCAN can give a metal moments that are too large, or that the real one lacks, and can choose the wrong order."], "caution": "Some of these results are doubtful; see the notes after them.", "values": {"sites": {"Y": {"Vzz_1e21_V_per_m2": 2.4, "asymmetry": 0.61}, "V": {"Vzz_1e21_V_per_m2": 0.45, "asymmetry": 0.0, "isotope": "51V", "quadrupole_coupling_size_MHz": 0.565, "highest_NQR_line_MHz": 0.121}, "Pt1": {"Vzz_1e21_V_per_m2": 14.0, "asymmetry": 0.0, "Vzz_axis": "along c"}, "Pt2": {"Vzz_1e21_V_per_m2": 3.73, "asymmetry": 0.51, "Vzz_axis": "at right angles to c"}, "Si1": {"Vzz_1e21_V_per_m2": -2.52, "asymmetry": 0.0}, "Si2": {"Vzz_1e21_V_per_m2": -2.48, "asymmetry": 0.0}, "Si3": {"Vzz_1e21_V_per_m2": -1.65, "asymmetry": 0.98}}}, "structure": {"cell": {"a": 4.123, "c": 10.14}, "sites": [["Y", "2g", 0, 0.5, 0.2534], ["V", "1a", 0, 0, 0], ["Pt", "1b", 0.5, 0.5, 0], ["Pt", "2g", 0, 0.5, 0.6241], ["Si", "1c", 0.5, 0.5, 0.5], ["Si", "1d", 0, 0, 0.5], ["Si", "2g", 0, 0.5, 0.8626]], "relaxed_in": "r²SCAN", "starting_structure": "a calculated one from the Alexandria database"}, "ground_state": {"method": "r²SCAN", "program": "dft", "energy_above_hull_meV_per_atom": 19, "magnetic_order": "antiferromagnetic"}, "notes_on_the_results": {"notes": ["By Löwdin's projections in the DFT code, Pt1's d orbitals hold 8.94 electrons, and dxy + dx²−y² − (dxz + dyz)/2 − dz² is −0.02, with z along the axis of Vzz; Pt2's d orbitals hold 8.94 electrons, and dxy + dx²−y² − (dxz + dyz)/2 − dz² is +0.03, with z along the axis of Vzz. These counts move charge from anions to cations, so they compare only between sites with like neighbours, and to about 0.03 electron. A positive imbalance makes Vzz more positive, but uneven p orbitals, which aren't counted, often outweigh it.", "The gradient at Pt1 and Pt2 is what is left of large parts that cancel.", "At Y, V, Si1, Si2 and Si3, a coarser mesh of k-points may change the gradient by up to a quarter, or by 0.04 × 10²¹ V/m² where it is small.", "We haven't compared a gradient at Pt1 and Pt2 with measurement, so the known error doesn't cover it.", "Where the asymmetry is near 1, Vzz's sign and axis say little."]}, "run_times": {"this_property": ["r²SCAN single point with electric field gradients (20 atoms, 576 k-points, spin-polarised): 2.9 min on 16 vCPUs (Intel Xeon).", "r²SCAN single point with electric field gradients on a coarser k-mesh as a check (20 atoms, 288 k-points, spin-polarised): 4.0 min on 4 vCPUs (Intel Xeon).", "r²SCAN single point (20 atoms, 288 k-points, spin-polarised): 81 s on 16 vCPUs (AMD EPYC).", "Together these used 84 vCPU-minutes."]}}